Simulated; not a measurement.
{"formula": "Ca5Sb2P", "space_group": "Pnma", "property": "refractive index and optical absorption", "method": {"name": "r²SCAN+rVV10 by independent particles, moved to HSE06's gap, without excitons, local fields, phonons or spin–orbit coupling", "program": "dft", "known_error": "We have no test on magnets, and in our tests on 54 other crystals with direct gaps over 1.2 eV, it missed the refractive index measured below the gap by 3% on average."}, "notes": ["In a magnet one shift for all transitions is crude, and those within an ion's own shell, which colour many such crystals, are missing. If p, d or f levels of Sb form a band edge, spin–orbit coupling mixes them, which can brighten a weak or forbidden transition, though not one that parity forbids, and can shrink the spread between polarisations.", "The onsets share the error of HSE06's gap. We have no test on such magnets, and in our tests on 44 magnetic insulators of 3d metals HSE06 missed the measured gap by 0.7 eV on average.", "Coordinates of k are in the reciprocal axes of the conventional cell.", "The remaining notes are on the crystal's structure and ground state.", "r²SCAN+rVV10 can choose the wrong magnetic order, or give one to a crystal that really has none."], "caution": "Some of these results are doubtful; see the notes after them.", "values": {"refractive_index_at_long_wavelengths": 3.16, "electronic_permittivity": 9.99, "refractive_index_at_589_nm": 3.54, "refractive_index_at_589_nm_by_polarisation": {"along a": 3.32, "along b": 3.77, "along c": 3.52}, "birefringence_at_long_wavelengths": 0.11, "birefringence_at_589_nm": 0.454, "abbe_number": null, "onset_of_direct_absorption_at_1_per_μm_eV": 0.89, "onset_above_band_gap_eV": 0.21, "onset_of_direct_absorption_at_10_per_μm_eV": 1.44, "direct_absorption_at_589_nm_per_μm": 9.1, "efficiency_of_an_ideal_solar_cell_0.5_μm_thick_by_direct_absorption_percent": 19.4}, "structure": {"cell": {"a": 12.286, "b": 9.208, "c": 8.056}, "sites": [["Ca", "4c", 0.0026, 0.25, 0.0455], ["Ca", "4c", 0.2136, 0.25, 0.3364], ["Ca", "4c", 0.2962, 0.25, 0.8655], ["Ca", "8d", 0.0706, 0.0377, 0.6855], ["Sb", "8d", 0.1712, 0.5116, 0.0698], ["P", "4c", 0.4853, 0.25, 0.074]], "relaxed_in": "r²SCAN+rVV10", "starting_structure": "a guess, made by putting other elements into another crystal's structure, and relaxing or resizing it with learned potentials"}, "ground_state": {"method": "r²SCAN+rVV10", "program": "dft", "energy_above_hull_meV_per_atom": 0, "magnetic_order": "ferromagnetic", "kind_of_order_is_decided_in_this_method": false}, "notes_on_the_results": {"notes": ["Every transition is moved up by 0.19 eV, which makes the least direct gap 0.89 eV, as in HSE06. The band gap in HSE06 is 0.69 eV, and without a phonon or the flip of a spin nothing is absorbed between the two.", "The transition across r²SCAN+rVV10's least direct gap, at a point near k = (0.16, 0, 0.18), is weak: its Kane energy 2|p|²/m is 0.13 eV, as a mean over polarisations (0.26 along a, 0.00 along b and 0.14 along c). The first transition at that point whose mean Kane energy is 1 eV or more lies 1.06 eV higher.", "Some polarisation reaches 1 per μm at 0.89 eV, and at 1.13 eV all of them do, a spread of 0.24 eV. By axis, it is first reached at 0.89 eV along a, 1.13 eV along b and 0.89 eV along c.", "Up to 8 eV, the mean ε₂, smoothed by 0.1 eV, has peaks of 4.0 at 1.4 eV and 12 at 3.2 eV.", "Light of 589 nm lies above the direct gap, so the index there is the real part of a complex one, which we haven't tested and which can change fast with the wavelength. The mean index rises by 0.4310 from 656 to 486 nm, for an Abbe number of 5.9, which doesn't count, since the crystal absorbs at or near those wavelengths.", "Sunlight (AM1.5G) offers 60.9 mA/cm² above the band gap of 0.69 eV, of which a film 500 nm thick on a mirror, with no reflection at its front, absorbs 51.7 by direct transitions. With only the radiative loss of a perfect absorber with that gap, a film's efficiency would be 19.4%.", "The remaining notes are on the crystal's structure and ground state.", "The magnetic order is undecided, since a rougher run with opposed spins, which are slight within the atomic spheres, ended near or below parallel spins and wasn't followed up.", "Where a spin is spread over several atoms, as here, the gap in r²SCAN+rVV10 was typically about half of HSE06's in our tests."]}, "run_times": {"this_property": ["HSE06 single point with band energies (32 atoms, 8 k-points, bands at 5 k-points, spin-polarised): 2.8 min on 32 vCPUs (Intel Xeon).", "r²SCAN+rVV10 single point with independent-particle optics (32 atoms, 54 k-points, 433 bands, k·p interpolation between the k-points, spin-polarised): 4.4 min on 16 vCPUs (Intel Xeon).", "r²SCAN+rVV10 single point with independent-particle optics (32 atoms, 54 k-points, 1 k-point for the optics, 150 empty bands, spin-polarised): 3.5 min on 16 vCPUs (Intel Xeon).", "Together these used 3.6 vCPU-hours."]}}